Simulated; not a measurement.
{"formula": "CsFeP2O7", "space_group": "P2_1/c", "property": "magnetocrystalline anisotropy and orbital moments", "method": {"name": "r²SCAN with spin–orbit coupling, in the projected form, by second variation, without the spins' canting", "program": "dft", "known_error": "On insulators with first-row d³ or high-spin d⁵ ions in our tests, it missed the measured anisotropy by up to 0.35 meV per magnetic atom. On eight of those in the DFT code, second variation missed by up to 0.13 meV, which was half of that crystal's measured value, and gave the wrong sign for one with a tiny anisotropy. r²SCAN has no unique form for spins that can tilt. On 60 random magnets with small cells, in the DFT code but with older PAW data and coarser k-meshes, the spin–orbit part in its multicollinear form, which we trust less, differed from the projected form's by a median of 21%, and had the other sign for 6."}, "notes": ["These values belong to the calculated collinear order, which may well not be the real one, and another order would have others.", "The anisotropy is for 0 K, and includes the dipolar energy. We haven't tested the orbital moments against measurements.", "An element's sites are numbered as they come in the structure.", "The remaining notes are on the crystal's structure and ground state.", "In our tests on oxides, the gap in r²SCAN with a U missed measured ones by 0.5 eV on average, and was about as often too wide as too narrow.", "r²SCAN+U can choose the wrong magnetic order, or give one to a crystal that really has none."], "values": {"anisotropy_constant_MJ_per_m3": 0.0067, "anisotropy_energy_meV_per_magnetic_atom": 0.0066, "easy_axis": "[−0.79 0 1]", "hard_axis": "[403]", "direction_is_clear_of_the_known_error": false, "orbital_moments_μB": {"spins along [−0.79 0 1]": {"Fe": 0.013}, "spins along b": {"Fe": 0.013}}}, "structure": {"cell": {"a": 7.712, "b": 9.997, "c": 8.43, "beta": 104.81}, "sites": [["Cs", "4e", 0.1961, 0.2049, 0.0389], ["Fe", "4e", 0.2402, 0.6008, 0.2585], ["P", "4e", 0.1317, 0.5925, 0.8341], ["P", "4e", 0.4234, 0.6258, 0.6815], ["O", "4e", 0.0117, 0.5005, 0.2651], ["O", "4e", 0.0941, 0.7349, 0.77], ["O", "4e", 0.1584, 0.5805, 0.0164], ["O", "4e", 0.3178, 0.5465, 0.7963], ["O", "4e", 0.3183, 0.6007, 0.5068], ["O", "4e", 0.3893, 0.0665, 0.7732], ["O", "4e", 0.433, 0.7273, 0.2322]], "relaxed_in": "r²SCAN+U (U = 2.5 eV on Fe)", "starting_structure": "a measured one from the Crystallography Open Database"}, "ground_state": {"method": "r²SCAN+U", "program": "dft", "energy_above_hull_meV_per_atom": 0, "magnetic_order": "antiferromagnetic"}, "notes_on_the_results": {"notes": ["In the calculated order, spins are parallel out to 5.16 Å, and opposed in all of the Fe–Fe pairs at 5.33 Å and in all at 5.34 Å. The real crystal's pattern can be another.", "Spin–orbit coupling is added to the collinear state by second variation. In r²SCAN the spin moments within atomic spheres are Fe ±4.01, O1 ±0.06, O2 ±0.08, O3 ±0.08, O5 ±0.07, O6 ±0.06, O7 ±0.08 μB. This calculation leaves out the U, so its moments and gap differ from the ground state's. Without spin–orbit coupling, and on a rough k-mesh, the gap is about 2.3 eV.", "The easiest direction comes out as [−0.79 0 1]. Spins along b cost 0.0066 meV per magnetic atom more, and along [403], the hardest, 0.0262. The barrier between the first two is K = 0.0067 MJ/m³. K is less than semilocal functionals usually miss by in an insulator, so which direction is easier isn't settled.", "In meV per magnetic atom, the energy along b less that along [−0.79 0 1] is made of −0.0073 from spin–orbit coupling in second variation and +0.0139 from the dipolar fields between the atoms (without a sample's shape). Half the change in each element's spin–orbit energy is Cs −0.0003, Fe −0.0014, P −0.0015, O −0.0046. That splits what two elements cause together equally between them, and would add up to the first part if second order were exact.", "Orbital moments are means over a site's atoms, projected on orthogonalised (Löwdin) atomic orbitals, in second variation, and positive where parallel to the atom's spin.", "The dipolar part is summed over the spin density of the run without spin–orbit coupling. It leaves out each atom's field on itself, taking an atom to be all the points that lie nearest to it. With touching spheres as the atoms, it would be +0.0144 meV per magnetic atom, in place of +0.0139.", "In its projected form, r²SCAN sees the spin density only along the direction that is being tested, so a tilt of the spins away from that direction has no exchange field. Symmetry lets the spins cant when they lie along some of these directions. The projected form leaves out the energy of that canting, which can exceed the whole anisotropy, and reverse its sign. Second variation in the multicollinear form, which includes canting but can also give an ion a false anisotropy, above all one of spin ½, would make the whole energy along b less that along [−0.79 0 1] −0.0177 meV per magnetic atom, in place of +0.0066, and b the easiest direction.", "The finest k-mesh has 160 points, with a smearing of 0.05 eV. The directions are compared by their free energies at that smearing. The PAW data and the cutoff, of 594 eV, are the defaults of the DFT code."]}, "run_times": {"this_property": ["r²SCAN single point (44 atoms, 20 k-points, spin-polarised): 75 s on 8 vCPUs (Intel Xeon).", "NumPy and SciPy, dipolar sum over the spin density: 55 s on 8 vCPUs (Intel Xeon).", "r²SCAN single point with force-theorem magnetic anisotropy, continued from the converged state, 3 runs (44 atoms, 20 k-points, spin-polarised): from 2.1 min to 11 min (160-point k-mesh for the non-self-consistent bands) on 8 vCPUs (Intel Xeon), summing to 24 min.", "Together these used 3.4 vCPU-hours."]}}